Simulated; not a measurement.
{"formula": "YbMg2Bi2", "space_group": "P-3m1", "property": "electric field gradients and quadrupole couplings", "method": {"name": "r²SCAN+rVV10", "program": "dft", "known_error": "In our tests on 74 crystals, 83 quadrupole couplings of various elements lay typically 10% from the measured ones, and within 25% four times in five, though small ones can be far off."}, "notes": ["The gradients are for atoms at rest. Vzz is the tensor's principal value of largest size. A coupling is the size of eQVzz/h, for the isotope's tabulated quadrupole moment Q (Stone, IAEA, INDC(NDS)-0833, 2021, and for Bi arXiv:2503.19488). The gradients are calculated with harder PAW data than usual, which can change the gradients at elements other than Bi by about a tenth.", "Spin–orbit coupling is left out, which can move the gradients at and beside Yb and Bi. In our tests it moved some heavy elements' by next to nothing, and Bi's in Bi₂Se₃ by over half.", "The remaining notes are on the crystal's structure and ground state.", "r²SCAN binds trivalent Yb too weakly, by about 0.6 eV for each Yb atom beyond its usual error, and divalent YbCl₂ by 0.4, in our tests against measurement."], "caution": "Some of these results are doubtful; see the notes after them.", "values": {"sites": {"Yb": {"Vzz_1e21_V_per_m2": null}, "Mg": {"Vzz_1e21_V_per_m2": -0.06, "asymmetry": 0.0, "isotope": "25Mg", "quadrupole_coupling_size_MHz": 0.273, "highest_NQR_line_MHz": 0.082}, "Bi": {"Vzz_1e21_V_per_m2": 5.0, "asymmetry": 0.0, "Vzz_axis": "along c (towards a neighbouring Mg)", "isotope": "209Bi", "quadrupole_coupling_size_MHz": 51.0, "highest_NQR_line_MHz": 8.5}}}, "structure": {"cell": {"a": 4.721, "c": 7.566}, "sites": [["Yb", "1a", 0, 0, 0], ["Mg", "2d", "1/3", "2/3", 0.3694], ["Bi", "2d", "1/3", "2/3", 0.7623]], "relaxed_in": "r²SCAN+rVV10", "starting_structure": "a measured one from the Crystallography Open Database"}, "ground_state": {"method": "r²SCAN+rVV10", "program": "dft", "energy_above_hull_meV_per_atom": 0, "magnetic_order": "none"}, "notes_on_the_results": {"notes": ["In 10²¹ V/m², Vzz comes out as −0.25 (asymmetry 0.00) at Yb. That isn't given as a value, since the f shell may be partly filled, and this calculation can't be relied on for which of its orbitals are filled.", "By Löwdin's projections, Bi's p orbital along the axis of Vzz holds 1.51 electrons, and the two across it 1.51 each on average. These counts move charge from anions to cations, so they compare only between sites with like neighbours, and to about 0.03 electron. In our tests an imbalance of under 0.2 electron followed the gradient poorly.", "At Mg, a coarser mesh of k-points may change the gradient by up to a quarter, or by 0.04 × 10²¹ V/m² where it is small.", "The remaining notes are on the crystal's structure and ground state.", "r²SCAN puts ytterbium's filled 4f states too high, which often closes a gap. In that functional the crystal's electrons nearly fill whole bands, so the real one may well be a semiconductor.", "Spin–orbit coupling takes the ground state's density of states at the Fermi level from 0.09 to 2.25 per eV per atom. So large a change may come from a sharp peak, and is then unreliable."]}, "run_times": {"this_property": ["r²SCAN+rVV10 single point with electric field gradients, 2 runs (5 atoms, 800 eV cutoff): 31 s (1,728 k-points) and 44 s (3,179 k-points) on 16 vCPUs (AMD EPYC).", "r²SCAN+rVV10 single point (5 atoms, 756 k-points): 54 s on 4 vCPUs (Intel Xeon).", "Together these used 24 vCPU-minutes."]}}